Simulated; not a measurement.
{"formula": "Sr4AsS2", "space_group": "Cmcm", "property": "Bader charges", "method": {"name": "r²SCAN+rVV10, with Bader's analysis of the density", "program": "our DFT code", "known_error": "In our tests on over 100 crystals, our DFT code's and VASP's mean charges of an element differed by 0.01 e in the median, and by about 0.3 e at most, in perchlorates, where our DFT code's match a calculation with all the electrons."}, "notes": ["Sites are numbered by element in the order of the structure's list, and are given only where an element's atoms differ by 0.05 e or more.", "A Bader charge is not an oxidation state: in a salt it's usually smaller, and in an alloy it also counts how the atoms share the space.", "Our own script averages the atoms' charges, and gives any maximum of the density on a bond between two like atoms of a non-metal or metalloid to those atoms.", "Electrons between the atoms, as in an electride, count as an atom's unless the density has a maximum there.", "The remaining notes are on the crystal's structure and ground state.", "r²SCAN+rVV10 can give a metal moments that are too large, or that the real one lacks, and can choose the wrong order."], "caution": "The crystal's structure or ground state is in some doubt; see the notes after the results.", "structure": {"cell": {"a": 4.317, "b": 13.923, "c": 14.295}, "sites": [["Sr", "4a", 0, 0, 0], ["Sr", "4c", 0, 0.4516, 0.25], ["Sr", "8f", 0, 0.2721, 0.6255], ["As", "4c", 0, 0.1145, 0.25], ["S", "8f", 0, 0.3664, 0.057]], "relaxed_in": "r²SCAN+rVV10", "starting_structure": "a calculated one from the Alexandria database"}, "values": {"mean_charges_e": {"Sr": 1.38, "As": -2.07, "S": -1.57}, "charges_of_unlike_sites_e": {"Sr1": 1.49, "Sr2": 1.33, "Sr3": 1.36}, "mean_basin_volumes_Å3": {"Sr": 21.6, "As": 49.6, "S": 36.2}, "electrons_outside_the_atoms_per_formula_unit": 0.32}, "ground_state": {"method": "r²SCAN+rVV10", "program": "our DFT code", "energy_above_hull_meV_per_atom": 74, "magnetic_order": "ferromagnetic", "kind_of_order_is_decided_in_this_method": false}, "notes_on_the_results": {"notes": ["The density has maxima away from the nuclei, whose 0.32 electrons per formula unit belong to no atom.", "The basins leave out 3% of the cell, where the density is under 0.001 electrons per bohr³ or belongs to no atom.", "The remaining notes are on the crystal's structure and ground state.", "The magnetic order is undecided, since a rougher run with opposed spins, which are slight within the atomic spheres, ended near or below parallel spins and wasn't followed up.", "The ground state's bands, in r²SCAN+rVV10, touch or overlap only slightly, and that functional can close a real gap."]}, "run_times": {"this_property": ["Our DFT code, r²SCAN+rVV10 single point with Bader charges (14 atoms, 216 k-points, spin-polarised): 47 s on 16 vCPUs (Intel Xeon)."]}}